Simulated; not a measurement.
{"formula": "Hf2Sb2S7", "space_group": "Imm2", "property": "dielectric response", "method": {"name": "r²SCAN perturbation theory for the field, and r²SCAN+rVV10 finite displacements for the vibrations, at 0 K", "program": "dft", "known_error": "In our tests against measurements, in r²SCAN, electronic permittivities over 5, in transition metals' compounds, were typically 16% too high (12 crystals)."}, "notes": ["In our tests on crystals that have gaps under 1.5 eV and no Pb or Bi, the electronic permittivity was up to 40% off.", "The indices and the reflectance, at normal incidence, hold well below the gap and above the vibrations, and the polarisability is by Clausius and Mossotti's relation. A single permittivity is a mean over directions, and the single index and the reflectance follow from the mean electronic permittivity. The principal indices are listed lowest first, and the birefringence is their spread.", "Tensors have x along a and y in the plane of a and b, and a Born tensor is that of the atom at its site's listed position, with a row for each direction of the field. An element's sites are numbered in the structure's order.", "The listed frequencies are harmonic, at Γ and transverse, with each degenerate set given once, and a negative one is imaginary. Stability away from Γ wasn't calculated.", "The values leave out spin–orbit coupling.", "The remaining notes are on the crystal's structure and ground state.", "The gap in r²SCAN+rVV10 is typically 20 to 30% too narrow, by our tests."], "caution": "Some of these results are doubtful; see the notes after them.", "structure": {"cell": {"a": 3.657, "b": 13.549, "c": 11.287}, "sites": [["Hf", "2a", 0, 0, 0], ["Hf", "2b", 0, 0.5, 0.2073], ["Sb", "4d", 0, 0.2152, 0.4946], ["S", "2a", 0, 0, 0.5453], ["S", "4d", 0, 0.1114, 0.8259], ["S", "4d", 0, 0.3078, 0.1411], ["S", "4d", 0, 0.3897, 0.5859]], "relaxed_in": "r²SCAN+rVV10", "starting_structure": "a calculated one from the Alexandria database"}, "values": {"static_permittivity": null, "electronic_permittivity": 8.36, "ionic_permittivity": null, "refractive_index": 2.89, "principal_refractive_indices": [2.418, 2.857, 3.325], "birefringence": 0.908, "reflectance_below_the_gap": 0.236, "electronic_polarisability_Å3_per_formula_unit": 47.4, "static_permittivity_tensor": null, "electronic_permittivity_tensor": [[8.16, 0, 0], [0, 11.1, 0], [0, 0, 5.85]], "born_charges_e": [{"site": "Hf1", "mean": 4.1, "tensor": [[3.63, 0, 0], [0, 5.59, 0], [0, 0, 3.08]]}, {"site": "Hf2", "mean": 3.85, "tensor": [[5.91, 0, 0], [0, 2.51, 0], [0, 0, 3.12]]}, {"site": "Sb", "mean": 3.54, "tensor": [[3.02, 0, 0], [0, 6.25, -0.96], [0, -1.82, 1.35]]}, {"site": "S1", "mean": -3.02, "tensor": [[-2.75, 0, 0], [0, -4.46, 0], [0, 0, -1.85]]}, {"site": "S2", "mean": -2.4, "tensor": [[-2.52, 0, 0], [0, -2.21, 0.07], [0, 0.09, -2.47]]}, {"site": "S3", "mean": -1.21, "tensor": [[-1.69, 0, 0], [0, -1.62, -0.36], [0, -0.24, -0.33]]}, {"site": "S4", "mean": -2.4, "tensor": [[-2.22, 0, 0], [0, -4.24, -0.21], [0, 0.72, -0.73]]}], "infrared_active_frequencies_cm-1": [-50, 60, 74, 82, 85, 97, 105, 123, 171, 185, 199, 208, 224, 226, 251, 267, 273, 280, 298, 304, 307, 312, 341, 347, 369, 377], "permittivity_that_each_adds": null, "other_optical_frequencies_cm-1": [70, 154, 256, 311], "highest_polar_longitudinal_frequency_cm-1": 382}, "ground_state": {"method": "r²SCAN+rVV10", "program": "dft", "energy_above_hull_meV_per_atom": 116, "magnetic_order": "none"}, "notes_on_the_results": {"notes": ["The least direct gap is only 1.27 eV in r²SCAN+rVV10, whose gaps are usually too narrow, so the electronic permittivity and the figures that grow with it may be too large. In our tests r²SCAN's ε∞ was 7% above measurement in GaAs, but 29% in Cu₂O, whose band edge has d states.", "The static permittivity is too unsure to count as a result. A vibration at Γ is imaginary, at 50i cm⁻¹, so in r²SCAN+rVV10 the crystal would distort, unless zero-point motion or heat holds it. The ions' response holds only at a minimum. Moving the atoms along the vibration at 50i cm⁻¹ would lower the space group to Cm. From the electrons and the real vibrations alone, the static permittivity would be 15.4 along a, 18.4 along b and 10.5 along c, with a mean of 14.8. That leaves out a polar vibration that came out imaginary or at zero, so a real crystal's value may be far higher for a field along that vibration's dipole.", "The lowest optical vibration's kinetic energy is 50% Sb, 32% S and 19% Hf, and the highest one's 94% S.", "By site, the lowest vibration's kinetic energy is 50% Sb, 17% Hf2, 14% S1 and 11% S3.", "The remaining notes are on the crystal's structure and ground state.", "The crystal's relaxation moved far from the starting structure."]}, "run_times": {"this_property": ["r²SCAN+rVV10 finite-difference Γ-point phonons with their ground state (11 atoms, 81 k-points): 2.7 min on 16 vCPUs (Intel Xeon).", "r²SCAN DFPT permittivity and Born charges with their ground state (11 atoms, 81 k-points, further k-points of its own for the field's response): 86 s on 16 vCPUs (Intel Xeon).", "Together these used 66 vCPU-minutes."]}}